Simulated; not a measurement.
{"series": "AlBrCl2* → AlCl2* + Br*, on the clean faces of conductors", "what_changes": "the face", "about": "These values are gathered from the members' own records, and the series may have further members that aren't given here. A pair of members is compared in the methods that have both. The methods disagree on it if two put it in opposite orders, each by more than any stated margin, and it's otherwise too close to tell if one is within that margin. Signs are counted likewise. A percentage is null where the mean size is within the margin. Agreement between methods doesn't show that they're right.", "quantities": [{"quantity": "the reaction's energy, in eV", "methods_and_checks": ["Plane-wave PAW DFT. rev-vdW-DF2 made the structures and vibrations, from starts that learned potentials proposed, and r²SCAN+rVV10, optB88-vdW and RPBE are single points on those structures. optB88-vdW is close kin to rev-vdW-DF2, so their agreement shows little, and RPBE has no dispersion, so it binds large fragments too weakly. A star marks what is adsorbed. Each fragment is alone in its cell on a clean face, where a film that grows is crowded and rough. Energies are electronic, with no zero-point energy unless they say so. Against 9 binding energies of H, O and small molecules on Ru, Rh and Ir, derived from measurements, the mean absolute error was 0.33 eV (29% of the mean size) in rev-vdW-DF2, 0.49 (43%) in r²SCAN+rVV10, 0.33 (29%) in optB88-vdW and 0.29 (25%) in RPBE. In rev-vdW-DF2, all of them were too strong. RPBE's error is mostly that of NH₃ and two alkanes, which it binds too weakly or not at all. In rev-vdW-DF2, 7 differences between them of over 0.2 eV (0.61 on average) were 25% off, and 100% had the right sign. So rev-vdW-DF2 missed our pass mark (0.2 eV and 25%, with differences under 50% off and 85% right in sign). Trends between faces are barely tested. No measured case had a halogen, a precursor or a large ligand, or was on Mo or a compound. In all 26 whole reactions that were checked against tabulated enthalpies (of metal halides, carbonyls and RuO₄), all four methods put the way from the gaseous precursor to the film too far uphill, by a mean 1.6 to 1.9 eV a molecule (47% to 57% of the mean size). Their spread doesn't show this error, and how it's shared among the steps is unknown."], "members": [{"member": "Al₃Sc(111)", "rev-vdW-DF2": -0.2, "r²SCAN+rVV10": -0.22, "optB88-vdW": -0.18, "RPBE": -0.22}, {"member": "Al₃Ta(110)", "rev-vdW-DF2": 0.41, "r²SCAN+rVV10": 0.48, "optB88-vdW": 0.42, "RPBE": 0.3}, {"member": "Al₃Ti(110)", "rev-vdW-DF2": 0.14, "r²SCAN+rVV10": 0.16, "optB88-vdW": 0.15, "RPBE": 0.05}, {"member": "D0₂₃-ZrAl₃(110)", "rev-vdW-DF2": -0.07, "r²SCAN+rVV10": -0.04, "optB88-vdW": -0.05, "RPBE": -0.16}, {"member": "γ-TiAl(110)", "rev-vdW-DF2": 0.1, "r²SCAN+rVV10": 0.14, "optB88-vdW": 0.12, "RPBE": 0.05}], "agreement": {"margin": 0.05, "all methods but RPBE": {"on_each_member's_sign": {"agree": 4, "disagree": 0, "too_close_to_tell": 1}, "on_each_pair's_order": {"agree": 9, "disagree": 0, "too_close_to_tell": 1}}, "all methods": {"on_each_member's_sign": {"agree": 2, "disagree": 0, "too_close_to_tell": 3}, "on_each_pair's_order": {"agree": 9, "disagree": 0, "too_close_to_tell": 1}}, "r²SCAN+rVV10 against rev-vdW-DF2": {"on_each_member's_sign": {"agree": 4, "disagree": 0, "too_close_to_tell": 1}, "on_each_pair's_order": {"agree": 9, "disagree": 0, "too_close_to_tell": 1}, "mean_difference": 0.028, "mean_absolute_difference_as_percent_of_the_mean_size": 19.6, "mean_absolute_difference_in_changes_between_members_as_percent_of_their_mean_size": 14.0}, "optB88-vdW against rev-vdW-DF2": {"on_each_member's_sign": {"agree": 4, "disagree": 0, "too_close_to_tell": 1}, "on_each_pair's_order": {"agree": 9, "disagree": 0, "too_close_to_tell": 1}, "mean_difference": 0.016, "mean_absolute_difference_as_percent_of_the_mean_size": 8.7, "mean_absolute_difference_in_changes_between_members_as_percent_of_their_mean_size": 2.1}, "RPBE against rev-vdW-DF2": {"on_each_member's_sign": {"agree": 3, "disagree": 0, "too_close_to_tell": 2}, "on_each_pair's_order": {"agree": 9, "disagree": 0, "too_close_to_tell": 1}, "mean_difference": -0.072, "mean_absolute_difference_as_percent_of_the_mean_size": 39.1, "mean_absolute_difference_in_changes_between_members_as_percent_of_their_mean_size": 15.4}}}, {"quantity": "the barrier, as the rise from the reactants to the highest of them, the top and the products, in eV", "methods_and_checks": ["Plane-wave PAW DFT. rev-vdW-DF2 made the structures and vibrations, from starts that learned potentials proposed, and r²SCAN+rVV10, optB88-vdW and RPBE are single points on those structures. optB88-vdW is close kin to rev-vdW-DF2, so their agreement shows little, and RPBE has no dispersion, so it binds large fragments too weakly. A star marks what is adsorbed. Each fragment is alone in its cell on a clean face, where a film that grows is crowded and rough. Energies are electronic, with no zero-point energy unless they say so. Against 15 barriers of small molecules on Ru, Rh, Ir and NiAl, derived from measurements (three are those of functionals that match molecular beams, one of them RPBE), the mean absolute error was 0.41 eV (46% of the mean size) in rev-vdW-DF2, 0.50 (55%) in r²SCAN+rVV10, 0.35 (39%) in optB88-vdW and 0.16 (18%) in RPBE. On average rev-vdW-DF2 put the 7 from the gas 0.56 eV (77%) too low, the 5 splittings on the surface 0.29 eV (31%) too low and the 3 recombinations 0.28 eV (22%) too high. In rev-vdW-DF2, 29 differences between them of over 0.2 eV (0.87 on average) were 58% off, and 86% had the right sign. So rev-vdW-DF2 missed our pass mark (0.2 eV and 25%, with differences under 50% off and 85% right in sign). RPBE met it. Trends between faces are barely tested. No measured case had a halogen, a precursor or a large ligand, or was on Mo or a silicide. In all 26 whole reactions that were checked against tabulated enthalpies (of metal halides, carbonyls and RuO₄), all four methods put the way from the gaseous precursor to the film too far uphill, by a mean 1.6 to 1.9 eV a molecule (47% to 57% of the mean size). Their spread doesn't show this error, and how it's shared among the steps is unknown."], "members": [{"member": "Al₃Sc(111)", "rev-vdW-DF2": 0.09, "r²SCAN+rVV10": 0.12, "optB88-vdW": 0.1, "RPBE": 0.12}, {"member": "Al₃Ta(110)", "rev-vdW-DF2": 0.48, "r²SCAN+rVV10": 0.57, "optB88-vdW": 0.47, "RPBE": 0.38}, {"member": "Al₃Ti(110)", "rev-vdW-DF2": 0.15, "r²SCAN+rVV10": 0.19, "optB88-vdW": 0.17, "RPBE": 0.16}, {"member": "D0₂₃-ZrAl₃(110)", "rev-vdW-DF2": 0.06, "r²SCAN+rVV10": 0.09, "optB88-vdW": 0.08, "RPBE": 0.06}, {"member": "γ-TiAl(110)", "rev-vdW-DF2": 0.13, "r²SCAN+rVV10": 0.17, "optB88-vdW": 0.15, "RPBE": 0.16}], "agreement": {"margin": 0.05, "all methods but RPBE": {"on_each_member's_sign": {"agree": 5, "disagree": 0}, "on_each_pair's_order": {"agree": 7, "disagree": 0, "too_close_to_tell": 3}}, "all methods": {"on_each_member's_sign": {"agree": 5, "disagree": 0}, "on_each_pair's_order": {"agree": 6, "disagree": 0, "too_close_to_tell": 4}}, "r²SCAN+rVV10 against rev-vdW-DF2": {"on_each_member's_sign": {"agree": 5, "disagree": 0}, "on_each_pair's_order": {"agree": 7, "disagree": 0, "too_close_to_tell": 3}, "mean_difference": 0.046, "mean_absolute_difference_as_percent_of_the_mean_size": 25.3, "mean_absolute_difference_in_changes_between_members_as_percent_of_their_mean_size": 14.4}, "optB88-vdW against rev-vdW-DF2": {"on_each_member's_sign": {"agree": 5, "disagree": 0}, "on_each_pair's_order": {"agree": 7, "disagree": 0, "too_close_to_tell": 3}, "mean_difference": 0.012, "mean_absolute_difference_as_percent_of_the_mean_size": 8.8, "mean_absolute_difference_in_changes_between_members_as_percent_of_their_mean_size": 7.8}, "RPBE against rev-vdW-DF2": {"on_each_member's_sign": {"agree": 5, "disagree": 0}, "on_each_pair's_order": {"agree": 6, "disagree": 0, "too_close_to_tell": 4}, "mean_difference": -0.006, "mean_absolute_difference_as_percent_of_the_mean_size": 18.7, "mean_absolute_difference_in_changes_between_members_as_percent_of_their_mean_size": 32.2}}}]}